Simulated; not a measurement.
{"material": "amorphous Ti₀.₆Nb₀.₄O₂.₂ on InGaAs₂", "family": "amorphous insulators on silicon, germanium and other cubic channels", "design": {"channel": "InGaAs2", "host": "Ti", "guest": "Nb", "share": 0.4, "nitrogen": 0}, "what": "one periodic stack of amorphous Ti₀.₆Nb₀.₄O₂.₂ and InGaAs₂(001), with two interfaces", "formula": "Ga24In24Nb18Ti27As40O111", "method": "A stack is periodic, with two abrupt interfaces on InGaAs₂(001), and has no native oxide, interlayer, hydrogen or fixed charge. Both of the channel's faces end in Ga and In. The insulator has just enough extra anions to take the electrons of the faces' cut bonds. The channel is an unstrained, ordered cell of eight atoms, and not a random alloy. The insulator was melted and quenched between the faces by the learned potential PET-MAD, with every mass set to 25 u, under restraints that keep the channel whole, its back bonds free of anions, the anions apart and the film unpolarised. Then r²SCAN relaxed it for up to about eight steps at one k-point, with the channel's inner planes held, and lined up the two sides by the potentials at their atoms. The insulator's edges are medians over 6 cells of the glass alone, which PET-MAD quenched and r²SCAN relaxed. They are from PBE0 with 1/ε∞ of exact exchange, in one snapshot of PET-MAD's zero-point and 300 K vibrations. The channel's edges are HSE06's at r²SCAN's lattice, with the valence edge raised as spin–orbit coupling raises r²SCAN's. The code is our DFT code, but for the channel's lattice and spin–orbit shift and the glass's ε∞, which are VASP's.", "check_against_measurements": {"summary": "This method failed its check, against internal photoemission from one group on 12 channels and photoemission from seven groups on silicon. Between channels, a change in the insulator's conduction edge over the channel's valence edge was 0.68 eV off (root mean square), where 0.5 was allowed and predicting no change gives 0.70. A change of insulator was 0.69 eV off for electrons, against 0.64, and 0.87 for holes, against 0.92. Without silica, both were about twice as far off as predicting no change. Against internal photoemission, the conduction edges of insulators other than silica lay 0.5 eV too low on silicon, on average, and 0.5 eV too high on germanium. Barriers for holes were 0.7 eV too high on average, and Al₂O₃'s and HfO₂'s on silicon 0.9 to 2.3 eV too high. Nine of the alloy channels weren't compared, SiGe among them. The channel's gap, which the barrier for electrons subtracts, is unchecked, as are the density, the permittivity and the bonds.", "properties": {}}, "caveats": ["The potential feels no long-range field, and it sets where the ions near the interface end up, and so the interface's dipole. Melting eight pairs again in r²SCAN moved their mean barriers by up to 0.7 eV, and the standard errors leave that out.", "A stack has a gap if r²SCAN gives it over 0.3 eV at its one k-point. The others are averaged in, and the mean is unsound if they are the majority.", "By our own rule, a cell is partly crystallised if its cations' strongest Bragg peak is over half a perfect crystal's. Glassy ones have 0.15 to 0.4 of it, and some lie between.", "The hybrid's gaps of these glasses can miss those of real films by about 2 eV either way. Silica's is 9.9 eV against a measured 8.9 (Afanas'ev and Stesmans, 2000)."], "this_stack": {"electron_barrier_ev": 1.098, "hole_barrier_ev": 3.382, "r2scan_gap_at_one_k_point_ev": 1.059}, "mean_of_all_stacks": {"electron_barrier_ev": 1.382, "hole_barrier_ev": 3.1, "percent_with_a_gap": 100.0}, "partly_crystallised": false, "strongest_bragg_peak_of_the_cations": 0.171, "mean_atom_of_the_channel_faces": {"bonds_to_insulator_anions": 2.125, "bonds_to_insulator_cations": 0.25, "bonds_along_the_face": 0.0, "share_with_under_four_bonds": 0.0}, "largest_force_left_ev_angstrom": 0.414, "quench_ps": 13.8, "structure_from_learned_potential": {"lattice_angstrom": [[11.782, 0.0, 0.0], [0.0, 11.782, 0.0], [0.0, 0.0, 34.393]], "sites_fractional": [["Ga", 0.9608, 0.9862, 0.4343], ["In", 0.2794, 0.2838, 0.4306], ["Ga", 0.9675, 0.5031, 0.4264], ["In", 0.2963, 0.7912, 0.426], ["Ga", 0.4881, 0.011, 0.4297], ["In", 0.7661, 0.2827, 0.4291], ["Ga", 0.5037, 0.4931, 0.4076], ["In", 0.751, 0.7658, 0.4215], ["As", 0.1081, 0.3768, 0.391], ["As", 0.3803, 0.136, 0.3852], ["As", 0.1093, 0.8784, 0.3921], ["As", 0.3812, 0.6356, 0.3797], ["As", 0.6218, 0.3569, 0.3756], ["As", 0.8813, 0.1305, 0.3877], ["As", 0.606, 0.8857, 0.3847], ["As", 0.8852, 0.6377, 0.3808], ["Ga", 0.0021, 0.248, 0.3441], ["In", 0.2439, 0.0009, 0.3453], ["Ga", 0.0085, 0.7582, 0.3424], ["In", 0.2419, 0.4978, 0.3434], ["Ga", 0.4943, 0.242, 0.339], ["In", 0.7506, 0.0043, 0.3433], ["Ga", 0.5033, 0.7538, 0.3403], ["In", 0.7519, 0.5028, 0.3412], ["As", 0.1151, 0.125, 0.2997], ["As", 0.385, 0.375, 0.2997], ["As", 0.1151, 0.625, 0.2997], ["As", 0.385, 0.875, 0.2997], ["As", 0.6151, 0.125, 0.2997], ["As", 0.885, 0.375, 0.2997], ["As", 0.6151, 0.625, 0.2997], ["As", 0.885, 0.875, 0.2997], ["Ga", 0.0, 0.0, 0.2569], ["In", 0.25, 0.25, 0.2569], ["Ga", 0.0, 0.5, 0.2569], ["In", 0.25, 0.75, 0.2569], ["Ga", 0.5, 0.0, 0.2569], ["In", 0.75, 0.25, 0.2569], ["Ga", 0.5, 0.5, 0.2569], ["In", 0.75, 0.75, 0.2569], ["As", 0.1151, 0.375, 0.2141], ["As", 0.385, 0.125, 0.2141], ["As", 0.1151, 0.875, 0.2141], ["As", 0.385, 0.625, 0.2141], ["As", 0.6151, 0.375, 0.2141], ["As", 0.885, 0.125, 0.2141], ["As", 0.6151, 0.875, 0.2141], ["As", 0.885, 0.625, 0.2141], ["Ga", 0.0, 0.25, 0.1713], ["In", 0.25, 0.0, 0.1713], ["Ga", 0.0, 0.75, 0.1713], ["In", 0.25, 0.5, 0.1713], ["Ga", 0.5, 0.25, 0.1713], ["In", 0.75, 0.0, 0.1713], ["Ga", 0.5, 0.75, 0.1713], ["In", 0.75, 0.5, 0.1713], ["As", 0.1151, 0.125, 0.1285], ["As", 0.385, 0.375, 0.1285], ["As", 0.1151, 0.625, 0.1285], ["As", 0.385, 0.875, 0.1285], ["As", 0.6151, 0.125, 0.1285], ["As", 0.885, 0.375, 0.1285], ["As", 0.6151, 0.625, 0.1285], ["As", 0.885, 0.875, 0.1285], ["Ga", 0.9996, 0.0076, 0.0831], ["In", 0.2426, 0.2556, 0.0823], ["Ga", 0.0019, 0.4994, 0.0871], ["In", 0.2516, 0.7493, 0.0857], ["Ga", 0.503, 0.0001, 0.0851], ["In", 0.7489, 0.2481, 0.083], ["Ga", 0.4978, 0.4993, 0.0852], ["In", 0.7441, 0.7561, 0.0855], ["As", 0.1096, 0.3926, 0.038], ["As", 0.3786, 0.1156, 0.0431], ["As", 0.1118, 0.8723, 0.0438], ["As", 0.3837, 0.6226, 0.0425], ["As", 0.6087, 0.374, 0.0411], ["As", 0.8836, 0.1335, 0.0346], ["As", 0.6271, 0.8912, 0.0401], ["As", 0.8787, 0.6182, 0.049], ["Ga", 0.9712, 0.2908, 0.9939], ["In", 0.2677, 0.964, 0.0009], ["Ga", 0.9787, 0.7499, 0.0053], ["In", 0.2232, 0.5445, 0.9935], ["Ga", 0.4808, 0.2503, 0.0025], ["In", 0.7878, 0.9769, 0.989], ["Ga", 0.5168, 0.7444, 0.0061], ["In", 0.7551, 0.4959, 0.001], ["O", 0.3717, 0.8277, 0.8812], ["O", 0.2476, 0.1984, 0.6473], ["O", 0.6224, 0.9207, 0.6105], ["O", 0.5766, 0.8937, 0.849], ["Nb", 0.5862, 0.1409, 0.8033], ["Ti", 0.5035, 0.0121, 0.7317], ["O", 0.3533, 0.6459, 0.753], ["O", 0.8471, 0.8903, 0.4559], ["O", 0.4007, 0.8271, 0.9807], ["O", 0.2859, 0.8276, 0.7208], ["O", 0.8739, 0.7896, 0.7525], ["O", 0.8851, 0.5502, 0.8938], ["Ti", 0.8906, 0.6924, 0.87], ["O", 0.4179, 0.4044, 0.4432], ["O", 0.608, 0.0394, 0.6935], ["O", 0.6413, 0.3427, 0.4744], ["O", 0.1497, 0.6145, 0.5465], ["O", 0.2208, 0.085, 0.7579], ["Ti", 0.1937, 0.7136, 0.5878], ["O", 0.0366, 0.5696, 0.4681], ["O", 0.5123, 0.9855, 0.9171], ["Ti", 0.0868, 0.3151, 0.911], ["O", 0.9974, 0.0824, 0.4759], ["O", 0.311, 0.2516, 0.8166], ["Ti", 0.7128, 0.6577, 0.9402], ["O", 0.6295, 0.5679, 0.4282], ["Nb", 0.2916, 0.9657, 0.5749], ["O", 0.9352, 0.8361, 0.8376], ["O", 0.9789, 0.4768, 0.5678], ["O", 0.942, 0.3267, 0.8901], ["Nb", 0.8085, 0.3956, 0.907], ["Ti", 0.0575, 0.8855, 0.546], ["O", 0.5704, 0.1489, 0.858], ["O", 0.1352, 0.0105, 0.5613], ["Ti", 0.4084, 0.1748, 0.6143], ["O", 0.5628, 0.528, 0.5043], ["Ti", 0.2444, 0.2328, 0.7691], ["O", 0.9004, 0.6326, 0.8177], ["O", 0.356, 0.0201, 0.6261], ["O", 0.0493, 0.7852, 0.5844], ["O", 0.0523, 0.2895, 0.6951], ["O", 0.8643, 0.7273, 0.5412], ["O", 0.9185, 0.2143, 0.555], ["O", 0.0183, 0.7103, 0.8985], ["Nb", 0.3787, 0.4741, 0.616], ["O", 0.9887, 0.0887, 0.7413], ["Ti", 0.2961, 0.2658, 0.5332], ["Nb", 0.5535, 0.2202, 0.9103], ["O", 0.7678, 0.1069, 0.6265], ["O", 0.304, 0.2982, 0.7217], ["O", 0.0661, 0.2418, 0.9551], ["Ti", 0.6889, 0.9938, 0.6525], ["Nb", 0.7003, 0.5342, 0.477], ["O", 0.6769, 0.8991, 0.5279], ["Ti", 0.7781, 0.2061, 0.5881], ["O", 0.7117, 0.2712, 0.905], ["O", 0.8594, 0.3789, 0.9656], ["O", 0.3875, 0.9153, 0.4499], ["O", 0.3243, 0.5979, 0.5914], ["O", 0.6385, 0.6522, 0.9881], ["O", 0.9004, 0.8534, 0.9784], ["Nb", 0.7577, 0.3881, 0.8004], ["O", 0.2459, 0.3462, 0.8949], ["O", 0.8991, 0.2984, 0.6226], ["O", 0.6287, 0.3032, 0.7955], ["Ti", 0.8947, 0.1093, 0.5125], ["Nb", 0.9722, 0.7576, 0.7953], ["O", 0.8301, 0.4448, 0.445], ["O", 0.7031, 0.1241, 0.5456], ["O", 0.1241, 0.6848, 0.8021], ["O", 0.5672, 0.186, 0.9628], ["O", 0.1433, 0.2965, 0.5493], ["O", 0.8572, 0.6336, 0.9611], ["Ti", 0.904, 0.3595, 0.673], ["O", 0.3268, 0.039, 0.8496], ["O", 0.1157, 0.3724, 0.6254], ["O", 0.6909, 0.3327, 0.5898], ["O", 0.7468, 0.4337, 0.6683], ["O", 0.7968, 0.5084, 0.5219], ["O", 0.5749, 0.097, 0.464], ["Nb", 0.1295, 0.6669, 0.4965], ["O", 0.1058, 0.2881, 0.7694], ["O", 0.2321, 0.8266, 0.547], ["Ti", 0.3942, 0.8912, 0.931], ["O", 0.0967, 0.8643, 0.7633], ["O", 0.0599, 0.8104, 0.4967], ["Ti", 0.474, 0.3996, 0.4949], ["Ti", 0.6698, 0.518, 0.7131], ["O", 0.9049, 0.9555, 0.5319], ["Nb", 0.2313, 0.7424, 0.7678], ["Nb", 0.0622, 0.6324, 0.6795], ["Nb", 0.2978, 0.9125, 0.6694], ["O", 0.1534, 0.6462, 0.6368], ["O", 0.3843, 0.0184, 0.7001], ["O", 0.5335, 0.1236, 0.5926], ["O", 0.5818, 0.7765, 0.9318], ["Nb", 0.4157, 0.9126, 0.8379], ["O", 0.6944, 0.5089, 0.9302], ["O", 0.489, 0.2544, 0.5179], ["O", 0.4698, 0.2455, 0.659], ["O", 0.4418, 0.9443, 0.5533], ["O", 0.5052, 0.371, 0.908], ["O", 0.3676, 0.3304, 0.9777], ["O", 0.5477, 0.6162, 0.7072], ["Nb", 0.0271, 0.3361, 0.5823], ["O", 0.5093, 0.1761, 0.7458], ["O", 0.7542, 0.43, 0.8509], ["O", 0.3426, 0.4151, 0.5191], ["O", 0.2676, 0.2201, 0.4857], ["O", 0.7123, 0.0787, 0.7906], ["O", 0.1519, 0.9664, 0.685], ["O", 0.5602, 0.3994, 0.7138], ["O", 0.4819, 0.013, 0.7893], ["O", 0.3883, 0.1875, 0.9071], ["Nb", 0.4452, 0.7322, 0.7159], ["Ti", 0.3604, 0.3943, 0.9306], ["O", 0.3182, 0.5327, 0.9431], ["Ti", 0.8305, 0.7715, 0.7024], ["O", 0.7323, 0.5, 0.761], ["O", 0.0796, 0.4678, 0.9293], ["O", 0.1362, 0.6503, 0.7252], ["Ti", 0.8615, 0.5838, 0.5598], ["O", 0.8831, 0.2973, 0.7888], ["O", 0.9633, 0.7526, 0.6751], ["O", 0.0856, 0.6576, 0.9776], ["Ti", 0.9685, 0.2397, 0.7471], ["O", 0.2613, 0.6755, 0.4696], ["O", 0.2497, 0.8518, 0.6174], ["O", 0.277, 0.9779, 0.9413], ["O", 0.7758, 0.8903, 0.6749], ["O", 0.7588, 0.7525, 0.8929], ["O", 0.369, 0.3329, 0.5909], ["O", 0.2986, 0.4504, 0.6627], ["O", 0.3306, 0.8278, 0.8015], ["O", 0.9752, 0.4985, 0.6785], ["Ti", 0.8027, 0.8382, 0.5099], ["Ti", 0.6263, 0.1949, 0.4989], ["O", 0.3179, 0.1334, 0.5657], ["O", 0.743, 0.6941, 0.4779], ["O", 0.85, 0.2849, 0.7135], ["Nb", 0.6422, 0.8907, 0.9018], ["Nb", 0.2784, 0.1894, 0.8676], ["O", 0.5339, 0.5023, 0.6241], ["Ti", 0.0011, 0.5987, 0.9345], ["Ti", 0.1125, 0.996, 0.7363], ["Nb", 0.1984, 0.3176, 0.6721], ["O", 0.128, 0.1795, 0.8771], ["O", 0.7626, 0.5702, 0.5995], ["O", 0.7909, 0.1785, 0.4807], ["O", 0.7585, 0.6418, 0.6964], ["Ti", 0.6811, 0.4573, 0.6206], ["O", 0.4092, 0.7841, 0.6656], ["O", 0.5282, 0.8506, 0.7356], ["Ti", 0.4685, 0.2834, 0.7095], ["Ti", 0.5863, 0.9867, 0.5658], ["O", 0.7401, 0.9821, 0.9291]]}, "structure_after_r2scan": {"lattice_angstrom": [[11.782, 0.0, 0.0], [0.0, 11.782, 0.0], [0.0, 0.0, 34.393]], "sites_fractional": [["Ga", 0.9617, 0.9813, 0.4335], ["In", 0.2878, 0.2852, 0.4327], ["Ga", 0.9744, 0.5001, 0.4295], ["In", 0.3009, 0.7924, 0.4269], ["Ga", 0.4902, 0.0073, 0.4304], ["In", 0.7703, 0.2805, 0.4305], ["Ga", 0.5091, 0.4955, 0.4147], ["In", 0.7466, 0.7539, 0.4228], ["As", 0.112, 0.374, 0.3928], ["As", 0.3851, 0.137, 0.3863], ["As", 0.1111, 0.874, 0.3929], ["As", 0.3866, 0.6331, 0.3824], ["As", 0.6225, 0.3611, 0.3794], ["As", 0.8837, 0.1296, 0.388], ["As", 0.6071, 0.8812, 0.3857], ["As", 0.8879, 0.6325, 0.3832], ["Ga", 0.0032, 0.2481, 0.344], ["In", 0.2447, 0.0018, 0.3461], ["Ga", 0.0075, 0.7561, 0.3428], ["In", 0.2442, 0.4987, 0.3444], ["Ga", 0.498, 0.2459, 0.3399], ["In", 0.7502, 0.0032, 0.3437], ["Ga", 0.5033, 0.7524, 0.3405], ["In", 0.7519, 0.5023, 0.3417], ["As", 0.1151, 0.125, 0.2997], ["As", 0.385, 0.375, 0.2997], ["As", 0.1151, 0.625, 0.2997], ["As", 0.385, 0.875, 0.2997], ["As", 0.6151, 0.125, 0.2997], ["As", 0.885, 0.375, 0.2997], ["As", 0.6151, 0.625, 0.2997], ["As", 0.885, 0.875, 0.2997], ["Ga", 0.0, 0.0, 0.2569], ["In", 0.25, 0.25, 0.2569], ["Ga", 0.0, 0.5, 0.2569], ["In", 0.25, 0.75, 0.2569], ["Ga", 0.5, 0.0, 0.2569], ["In", 0.75, 0.25, 0.2569], ["Ga", 0.5, 0.5, 0.2569], ["In", 0.75, 0.75, 0.2569], ["As", 0.1151, 0.375, 0.2141], ["As", 0.385, 0.125, 0.2141], ["As", 0.1151, 0.875, 0.2141], ["As", 0.385, 0.625, 0.2141], ["As", 0.6151, 0.375, 0.2141], ["As", 0.885, 0.125, 0.2141], ["As", 0.6151, 0.875, 0.2141], ["As", 0.885, 0.625, 0.2141], ["Ga", 0.0, 0.25, 0.1713], ["In", 0.25, 0.0, 0.1713], ["Ga", 0.0, 0.75, 0.1713], ["In", 0.25, 0.5, 0.1713], ["Ga", 0.5, 0.25, 0.1713], ["In", 0.75, 0.0, 0.1713], ["Ga", 0.5, 0.75, 0.1713], ["In", 0.75, 0.5, 0.1713], ["As", 0.1151, 0.125, 0.1285], ["As", 0.385, 0.375, 0.1285], ["As", 0.1151, 0.625, 0.1285], ["As", 0.385, 0.875, 0.1285], ["As", 0.6151, 0.125, 0.1285], ["As", 0.885, 0.375, 0.1285], ["As", 0.6151, 0.625, 0.1285], ["As", 0.885, 0.875, 0.1285], ["Ga", 0.9999, 0.0057, 0.0833], ["In", 0.2427, 0.2542, 0.0827], ["Ga", 0.0025, 0.4982, 0.0873], ["In", 0.2537, 0.7465, 0.086], ["Ga", 0.5043, 0.9975, 0.0857], ["In", 0.7494, 0.2465, 0.0832], ["Ga", 0.4979, 0.4975, 0.0853], ["In", 0.7455, 0.7545, 0.086], ["As", 0.107, 0.3867, 0.0384], ["As", 0.3766, 0.1102, 0.0447], ["As", 0.1132, 0.8689, 0.044], ["As", 0.3802, 0.6155, 0.0422], ["As", 0.6066, 0.3697, 0.0416], ["As", 0.8817, 0.1275, 0.0352], ["As", 0.6262, 0.8863, 0.0404], ["As", 0.8776, 0.615, 0.0496], ["Ga", 0.9658, 0.2858, 0.995], ["In", 0.2726, 0.9568, 0.0021], ["Ga", 0.9811, 0.7444, 0.007], ["In", 0.219, 0.534, 0.9933], ["Ga", 0.4791, 0.2425, 0.0043], ["In", 0.7862, 0.9686, 0.9896], ["Ga", 0.5159, 0.7375, 0.0076], ["In", 0.7534, 0.4913, 0.0024], ["O", 0.3761, 0.8185, 0.8836], ["O", 0.2398, 0.1646, 0.649], ["O", 0.627, 0.8912, 0.6102], ["O", 0.5742, 0.8833, 0.8495], ["Nb", 0.5826, 0.1175, 0.8028], ["Ti", 0.499, 0.9825, 0.7305], ["O", 0.3535, 0.6212, 0.7574], ["O", 0.8441, 0.8899, 0.4562], ["O", 0.4036, 0.8263, 0.9827], ["O", 0.2833, 0.8003, 0.7237], ["O", 0.8715, 0.7635, 0.7504], ["O", 0.8783, 0.533, 0.8941], ["Ti", 0.886, 0.6726, 0.8693], ["O", 0.4258, 0.4039, 0.4509], ["O", 0.6036, 0.0023, 0.6917], ["O", 0.6521, 0.3343, 0.4791], ["O", 0.1744, 0.5714, 0.5445], ["O", 0.2187, 0.0587, 0.7602], ["Ti", 0.2045, 0.6652, 0.5878], ["O", 0.0532, 0.5649, 0.4698], ["O", 0.5189, 0.9841, 0.9173], ["Ti", 0.0804, 0.3002, 0.9129], ["O", 0.0088, 0.0722, 0.4756], ["O", 0.3022, 0.2327, 0.8175], ["Ti", 0.7041, 0.644, 0.9396], ["O", 0.632, 0.5675, 0.4391], ["Nb", 0.2752, 0.925, 0.5769], ["O", 0.9313, 0.815, 0.8361], ["O", 0.9847, 0.4642, 0.5721], ["O", 0.9331, 0.3088, 0.8935], ["Nb", 0.7969, 0.3775, 0.9076], ["Ti", 0.0096, 0.843, 0.5492], ["O", 0.5625, 0.1342, 0.8569], ["O", 0.1145, 0.9495, 0.5652], ["Ti", 0.3993, 0.1369, 0.6145], ["O", 0.5877, 0.5065, 0.5157], ["Ti", 0.2388, 0.2086, 0.7699], ["O", 0.8966, 0.6098, 0.8179], ["O", 0.3443, 0.9825, 0.6271], ["O", 0.0331, 0.7094, 0.5793], ["O", 0.0564, 0.2612, 0.6968], ["O", 0.8563, 0.7563, 0.5479], ["O", 0.9267, 0.2034, 0.5553], ["O", 0.0111, 0.6934, 0.8986], ["Nb", 0.3962, 0.4381, 0.6168], ["O", 0.9828, 0.0617, 0.743], ["Ti", 0.3074, 0.2449, 0.536], ["Nb", 0.5457, 0.1923, 0.912], ["O", 0.7629, 0.0935, 0.6269], ["O", 0.3035, 0.2696, 0.7232], ["O", 0.0639, 0.2317, 0.9577], ["Ti", 0.6913, 0.9713, 0.6505], ["Nb", 0.7167, 0.5253, 0.4843], ["O", 0.659, 0.8987, 0.5242], ["Ti", 0.7859, 0.1917, 0.5876], ["O", 0.7037, 0.2513, 0.9075], ["O", 0.8526, 0.3712, 0.9668], ["O", 0.3896, 0.9154, 0.453], ["O", 0.3343, 0.5644, 0.596], ["O", 0.6327, 0.6411, 0.9878], ["O", 0.8987, 0.8447, 0.9805], ["Nb", 0.754, 0.3649, 0.7992], ["O", 0.2394, 0.3277, 0.8967], ["O", 0.9139, 0.2725, 0.6242], ["O", 0.6256, 0.2799, 0.794], ["Ti", 0.9055, 0.1021, 0.5108], ["Nb", 0.968, 0.7344, 0.7943], ["O", 0.8391, 0.439, 0.4519], ["O", 0.7063, 0.124, 0.5472], ["O", 0.1181, 0.6602, 0.8032], ["O", 0.5615, 0.1705, 0.9653], ["O", 0.1548, 0.2833, 0.5526], ["O", 0.8465, 0.6207, 0.9609], ["Ti", 0.91, 0.3335, 0.6738], ["O", 0.3213, 0.0217, 0.8501], ["O", 0.123, 0.3543, 0.628], ["O", 0.716, 0.331, 0.5882], ["O", 0.7565, 0.4145, 0.6665], ["O", 0.8289, 0.543, 0.5251], ["O", 0.5814, 0.0892, 0.4648], ["Nb", 0.1483, 0.6549, 0.4996], ["O", 0.1009, 0.2656, 0.7711], ["O", 0.2474, 0.7752, 0.5513], ["Ti", 0.4023, 0.8877, 0.932], ["O", 0.094, 0.8411, 0.7661], ["O", 0.0611, 0.7931, 0.5029], ["Ti", 0.4864, 0.3886, 0.5016], ["Ti", 0.669, 0.4921, 0.7111], ["O", 0.8926, 0.9539, 0.531], ["Nb", 0.2296, 0.7175, 0.7703], ["Nb", 0.0645, 0.6043, 0.681], ["Nb", 0.2893, 0.8785, 0.6702], ["O", 0.1568, 0.6084, 0.6387], ["O", 0.3768, 0.9871, 0.7007], ["O", 0.5254, 0.0895, 0.5926], ["O", 0.5797, 0.7736, 0.9326], ["Nb", 0.4121, 0.8971, 0.8381], ["O", 0.686, 0.494, 0.9299], ["O", 0.4944, 0.2381, 0.5204], ["O", 0.4644, 0.2018, 0.6606], ["O", 0.4297, 0.9054, 0.5577], ["O", 0.4989, 0.3453, 0.9103], ["O", 0.3627, 0.3179, 0.9794], ["O", 0.5418, 0.5853, 0.7097], ["Nb", 0.0334, 0.3227, 0.5828], ["O", 0.5116, 0.1472, 0.7441], ["O", 0.7512, 0.4064, 0.8501], ["O", 0.3597, 0.3997, 0.5293], ["O", 0.2753, 0.2164, 0.4876], ["O", 0.7109, 0.0551, 0.794], ["O", 0.146, 0.9346, 0.6879], ["O", 0.5672, 0.3674, 0.7105], ["O", 0.4769, 0.9897, 0.7886], ["O", 0.3802, 0.1666, 0.9085], ["Nb", 0.44, 0.7023, 0.7178], ["Ti", 0.3558, 0.3781, 0.9317], ["O", 0.3171, 0.5181, 0.9436], ["Ti", 0.8299, 0.7493, 0.6999], ["O", 0.731, 0.4757, 0.7591], ["O", 0.0736, 0.453, 0.9318], ["O", 0.1362, 0.6257, 0.7271], ["Ti", 0.8954, 0.6073, 0.5665], ["O", 0.8777, 0.2727, 0.7888], ["O", 0.9647, 0.7234, 0.6745], ["O", 0.0764, 0.6434, 0.9783], ["Ti", 0.9672, 0.2134, 0.7476], ["O", 0.275, 0.6747, 0.4714], ["O", 0.2294, 0.8164, 0.6202], ["O", 0.2838, 0.9722, 0.9423], ["O", 0.7873, 0.8757, 0.6733], ["O", 0.7538, 0.7373, 0.8923], ["O", 0.376, 0.2933, 0.5938], ["O", 0.3214, 0.4123, 0.6637], ["O", 0.3243, 0.8047, 0.8047], ["O", 0.9782, 0.4713, 0.6842], ["Ti", 0.7875, 0.8386, 0.5071], ["Ti", 0.6347, 0.184, 0.5002], ["O", 0.3054, 0.0983, 0.5668], ["O", 0.7482, 0.6958, 0.4816], ["O", 0.8507, 0.2583, 0.7133], ["Nb", 0.6476, 0.8789, 0.9007], ["Nb", 0.2706, 0.1714, 0.8689], ["O", 0.5505, 0.4757, 0.6237], ["Ti", 0.9919, 0.5829, 0.9354], ["Ti", 0.1084, 0.9716, 0.7384], ["Nb", 0.201, 0.2896, 0.672], ["O", 0.1216, 0.16, 0.8798], ["O", 0.7922, 0.5752, 0.6036], ["O", 0.7986, 0.1689, 0.4806], ["O", 0.7488, 0.6244, 0.6943], ["Ti", 0.7042, 0.4545, 0.6184], ["O", 0.3975, 0.7505, 0.6671], ["O", 0.5234, 0.8203, 0.7373], ["Ti", 0.4676, 0.255, 0.7086], ["Ti", 0.5718, 0.9549, 0.5665], ["O", 0.7425, 0.97, 0.9289]]}, "definitions": "The barrier for holes is the channel's valence edge less the insulator's, and that for electrons is the insulator's conduction edge less the channel's. By our own rule, the glass's valence edge passes over one filled level for every 20 anions, which in oxides usually puts it 0.2 to 0.7 eV under the highest, and with nitrogen can put it further. Its conduction edge passes over up to as many empty levels that are spread over fewer than ten atoms.", "run_times": ["r²SCAN and HSE06 on the channel's crystal in our DFT code (8 atoms): 279 s on 16 vCPUs (AMD EPYC).", "melt, quench and vibrations of the glass with PET-MAD, 6 runs (96 atoms): 1,550 to 1,651 s each on 4 vCPUs (AMD EPYC).", "r²SCAN relaxation of the glass in our DFT code, 6 runs (96 atoms): 234 to 542 s each on 16 vCPUs (AMD EPYC).", "levels of the glass in our DFT code, once with HSE06 and twice with dielectric-dependent PBE0, 6 runs (96 atoms): 279 to 1,022 s each on 16 vCPUs (AMD EPYC, Intel Xeon).", "melt and quench of the insulator on the channel with PET-MAD, 10 runs (244 atoms): 596 to 1,836 s each on 16 vCPUs (AMD EPYC, Intel Xeon).", "r²SCAN relaxation of the stack in our DFT code, 10 runs (244 atoms): 278 to 617 s each on 16 vCPUs (AMD EPYC, Intel Xeon)."]}